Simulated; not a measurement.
{"formula": "TiS3", "space_group": "Cmcm", "property": "infrared spectrum", "method": {"name": "r²SCAN+rVV10, from the harmonic vibrations at Γ and the Born charges, with the response to a field in r²SCAN", "program": "dft", "known_error": "In our tests of r²SCAN on 200 measured infrared and Raman lines of 41 crystals, half of the frequencies were within 1.6% and nine in ten within 7%, soft ones worst, but no intensity was compared with a measurement."}, "notes": ["By symmetry, the optical modes are 4Ag + 4B1g + B2g + 3B3g, seen in Raman spectra alone; 2B1u + 3B2u + 3B3u, seen in infrared spectra alone; and Au, seen in neither.", "Only a few kinds of bond are examined in naming a mode's motion, so it may also stretch others.", "The lines are at their harmonic, transverse frequencies. Stability away from Γ wasn't calculated. Intensities are areas, averaged over directions and for a mole of the formula as it's written. A relative one has the largest as 100, and is null where symmetry forbids the line. Brackets give the direction of the field that is absorbed. Only the main shares of the kinetic energy are given."], "caution": "The crystal's structure or ground state is in some doubt; see the notes after the results.", "structure": {"cell": {"a": 4.993, "b": 17.749, "c": 3.404}, "sites": [["Ti", "4c", 0, 0.175, 0.25], ["S", "4c", 0, 0.7253, 0.25], ["S", "8g", 0.204, 0.9095, 0.25]], "relaxed_in": "r²SCAN+rVV10", "starting_structure": "a calculated one from the Alexandria database"}, "values": {"infrared_active_lines": 8, "strongest_line_cm-1": 273, "its_intensity_km_per_mol": 1020, "total_intensity_km_per_mol": 1308, "highest_polar_longitudinal_frequency_cm-1": 565, "lines": [{"frequency_cm-1": 70, "symmetry": "B1g", "relative_intensity": null, "raman_active": true, "kinetic_energy": "S 95%", "motion": "shifts S₂ groups"}, {"frequency_cm-1": 83, "symmetry": "B2g", "relative_intensity": null, "raman_active": true, "kinetic_energy": "S 100%", "motion": "turns S₂ groups"}, {"frequency_cm-1": 93, "symmetry": "Au", "relative_intensity": null, "raman_active": false, "kinetic_energy": "S 100%", "motion": "turns S₂ groups"}, {"frequency_cm-1": 114, "symmetry": "B1g", "relative_intensity": null, "raman_active": true, "kinetic_energy": "S 60%, Ti 40%"}, {"frequency_cm-1": 119, "symmetry": "B3g", "relative_intensity": null, "raman_active": true, "kinetic_energy": "S 70%, Ti 30%", "motion": "shifts S₂ groups"}, {"frequency_cm-1": 120, "symmetry": "B3u (∥ a)", "relative_intensity": 0, "raman_active": false, "kinetic_energy": "S 92%", "motion": "turns S₂ groups"}, {"frequency_cm-1": 177, "symmetry": "Ag", "relative_intensity": null, "raman_active": true, "kinetic_energy": "S 71%, Ti 29%", "motion": "shifts S₂ groups"}, {"frequency_cm-1": 211, "symmetry": "B3u (∥ a)", "relative_intensity": 6, "raman_active": false, "kinetic_energy": "S 98%", "motion": "stretches Ti–S"}, {"frequency_cm-1": 215, "symmetry": "B1u (∥ c)", "relative_intensity": 0, "raman_active": false, "kinetic_energy": "S 99%"}, {"frequency_cm-1": 222, "symmetry": "B3g", "relative_intensity": null, "raman_active": true, "kinetic_energy": "S 98%"}, {"frequency_cm-1": 269, "symmetry": "B3g", "relative_intensity": null, "raman_active": true, "kinetic_energy": "Ti 68%, S 32%", "motion": "stretches Ti–S"}, {"frequency_cm-1": 273, "symmetry": "B1u (∥ c)", "relative_intensity": 100, "raman_active": false, "kinetic_energy": "Ti 66%, S 34%", "motion": "stretches Ti–S"}, {"frequency_cm-1": 297, "symmetry": "B1g", "relative_intensity": null, "raman_active": true, "kinetic_energy": "S 82%, Ti 18%"}, {"frequency_cm-1": 299, "symmetry": "B2u (∥ b)", "relative_intensity": 0, "raman_active": false, "kinetic_energy": "S 85%"}, {"frequency_cm-1": 301, "symmetry": "B1g", "relative_intensity": null, "raman_active": true, "kinetic_energy": "S 63%, Ti 37%", "motion": "stretches Ti–S"}, {"frequency_cm-1": 305, "symmetry": "Ag", "relative_intensity": null, "raman_active": true, "kinetic_energy": "S 80%, Ti 20%"}, {"frequency_cm-1": 331, "symmetry": "B3u (∥ a)", "relative_intensity": 13, "raman_active": false, "kinetic_energy": "Ti 57%, S 43%", "motion": "stretches Ti–S"}, {"frequency_cm-1": 371, "symmetry": "Ag", "relative_intensity": null, "raman_active": true, "kinetic_energy": "S 51%, Ti 49%", "motion": "stretches Ti–S"}, {"frequency_cm-1": 401, "symmetry": "B2u (∥ b)", "relative_intensity": 5, "raman_active": false, "kinetic_energy": "S 50%, Ti 50%", "motion": "stretches Ti–S"}, {"frequency_cm-1": 561, "symmetry": "B2u (∥ b)", "relative_intensity": 4, "raman_active": false, "kinetic_energy": "S 98%", "motion": "stretches S–S"}, {"frequency_cm-1": 569, "symmetry": "Ag", "relative_intensity": null, "raman_active": true, "kinetic_energy": "S 98%", "motion": "stretches S–S"}]}, "ground_state": {"method": "r²SCAN+rVV10", "program": "dft", "energy_above_hull_meV_per_atom": 5, "magnetic_order": "none"}, "notes_on_the_results": {"notes": ["The Born charges, as means over directions and each element's atoms, are 3.11 for Ti and −1.04 for S. A line's dipole needn't follow from the mean Born charges, since their principal values run from 1.45 to 5.72 for Ti and from −2.65 to 0.11 for S.", "The remaining notes are on the crystal's structure and ground state.", "The crystal lies 5 meV per atom above another structure of this formula, a measured one (COD 1520546) in space group P2_1/m.", "In r²SCAN+rVV10, a gap as narrow as this crystal's is often half the real one, or less."]}, "run_times": {"this_property": ["r²SCAN+rVV10 finite-difference Γ-point phonons with their ground state (8 atoms, 288 k-points): 40 s on 16 vCPUs (AMD EPYC).", "r²SCAN DFPT permittivity and Born charges with their ground state (8 atoms, 288 k-points, further k-points of its own for the field's response): 39 s on 16 vCPUs (AMD EPYC).", "Together these used 21 vCPU-minutes."]}}